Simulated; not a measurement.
{"formula": "Rb2LiNiF6", "space_group": "I4/mmm", "property": "relaxed structure and formation energy", "method": {"name": "r²SCAN+U (U = 2.4 eV on Ni)", "program": "dft", "known_error": "On oxides and halides with a U in our tests, it missed measured formation enthalpies by 0.03 eV per atom and volumes by 1% on average. Its competing phases and elements may have used any of our builds. Put on one zero, their energies agreed within 0.13 meV per atom in nine of ten, but about one magnetic run in fifty ended in another state."}, "notes": ["A learned potential took the relaxation's first steps, and DFT finished it. No distortion of lower symmetry was looked for, except any that an order of spins or orbitals brings, so the crystal may be unstable against one.", "The hull is built from a list of measured and predicted phases of these elements, in the same method. Most of those were relaxed by a learned potential and then loosely by DFT, which in a few left the potential's cell as it was.", "The energies of the metals with a U, and of O₂, F₂ and Cl₂, each have a shift that is fitted to measured formation enthalpies.", "In our tests on fluorides of Cr and Co, the method favoured the metal's higher valence by about 0.2 eV per metal atom, which bears on the energy above the hull.", "A label such as F1 counts that element's sites, in the structure's order.", "The formation energy is relative to bcc Rb, bcc Li, Ni's fitted energy and F₂'s fitted energy.", "In our tests on five chlorides and bromides, the gap in r²SCAN with a U was up to 1.5 eV too narrow. We have tested no fluoride, whose gap may be several eV too narrow.", "r²SCAN+U can choose the wrong magnetic order, or give one to a crystal that really has none.", "With a U, an order of the d orbitals can distort a crystal far more than it really does."], "caution": "Some of these results are doubtful; see the notes after them.", "values": {"formation_energy_eV_per_atom": -2.669, "energy_above_hull_meV_per_atom": 21, "band_gap_eV": 1.2, "gap_is_direct": false, "least_direct_gap_eV": 1.42, "density_g_per_cm3": 4.3, "volume_Å3_per_atom": 13.54, "magnetic_order": "ferromagnetic", "kind_of_order_is_decided_in_this_method": true, "net_moment_μB_per_formula_unit": 1.0, "dimensions_of_bonding": 3, "is_polar": false, "nearest_neighbours_Å": {"Ni–F": 1.83, "Li–F": 1.93, "Rb–F": 2.87}, "neighbours": {"Rb": "12 F (8 at 2.87 and 4 at 2.92 Å) [RbF₁₂ cuboctahedron]", "Li": "6 F (2 at 1.93 and 4 at 2.30 Å, the nearest two 180° apart) [LiF₆ octahedron, uneven bonds]", "Ni": "6 F (4 at 1.83 and 2 at 2.05 Å) [NiF₆ octahedron, uneven bonds]", "F1": "1 Li at 1.93 Å, 1 Ni at 2.05 Å and 4 Rb at 2.92 Å", "F2": "1 Ni at 1.83 Å, 1 Li at 2.30 Å and 4 Rb at 2.87 Å"}, "shortest_distances_of_other_pairs_Å": {"Rb–Li": 3.53, "Rb–Ni": 3.53, "Rb–Rb": 3.98, "Li–Ni": 3.98}, "lowest_mixture_of_other_formulas": [{"formula": "Rb2NiF5", "space_group": "P4/mmm", "share_of_atoms": 0.8, "formation_energy_eV_per_atom": -2.568, "structure_is_by_analogy": true}, {"formula": "LiF", "space_group": "Fm-3m", "share_of_atoms": 0.2, "formation_energy_eV_per_atom": -3.182, "structure_is_from": "the Materials Project"}], "energy_above_that_mixture_meV_per_atom": 21}, "structure": {"cell": {"a": 5.834, "c": 7.954}, "sites": [["Rb", "4d", 0, 0.5, 0.25], ["Li", "2a", 0, 0, 0], ["Ni", "2b", 0, 0, 0.5], ["F", "4e", 0, 0, 0.2427], ["F", "8h", 0.2786, 0.2786, 0]], "relaxed_in": "r²SCAN+U (U = 2.4 eV on Ni)", "before_relaxation": {"source": "a calculated one from the Materials Project", "space_group": "Fm-3m", "cell": {"a": 8.268}, "sites": [["Rb", "8c", 0.25, 0.25, 0.25], ["Li", "4a", 0, 0, 0], ["Ni", "4b", 0.5, 0.5, 0.5], ["F", "24e", 0.2671, 0, 0]]}}, "notes_on_the_results": {"notes": ["The crystal's relaxation began in space group Fm-3m with 10 atoms in the primitive cell, and didn't keep that symmetry.", "Through its 6 F, Li shares corners with 6 Ni. Through its 6 F, Ni shares corners with 6 Li. That count leaves out Rb.", "No other structure of this formula was found to lie lower.", "Occupations of the d shells' natural orbitals, out of 1 for each spin, with U = 2.4 eV on Ni: Ni, majority 1.00 × 3, 0.99, 0.47 and minority 1.00 × 3, 0.30, 0.20.", "The electrons with a U may settle in several states, and this is the lowest that a search found in this cell. The orbitals with a U have less symmetry than the starting structure, and the atoms were free to follow.", "The band gap is indirect, from Γ to the zone-boundary point k = (0.5, 0.5, 0.5). Both edges of the gap belong to the majority spin. The least direct gap within one spin lies at a point near k = (0.19, 0.19, 0). Here k is in the reciprocal axes of the conventional cell."]}, "run_times": {"relaxation_and_ground_state": ["The learned potential PET-OMat, first guess at the structure, which DFT may not use (10 atoms): 12 s on 4 vCPUs (AMD EPYC).", "r²SCAN+U single point, 10 runs (10 atoms, 4×4×4 k-mesh, spin-polarised): 13 to 40 s each on 4 vCPUs (Intel Xeon), summing to 4.5 min.", "r²SCAN+U search for the lowest filling of the orbitals, 5 runs (10 atoms, spin-polarised, light settings): from 5 s (16 k-points) to 3.2 min (3×3×3 k-mesh) on 4 vCPUs (Intel Xeon), summing to 5.6 min.", "r²SCAN+U single point, 13 runs: from 6 s (10 atoms, 75 k-points, spin-polarised) to 17 s (10 atoms, 8×8×8 k-mesh, spin-polarised) on 4 vCPUs (Intel Xeon), summing to 2.4 min.", "r²SCAN+U single point, 3 runs (spin-polarised): from 14 s (40 atoms, 16 k-points, light settings) to 2.3 min (40 atoms, 128 k-points) on 16 vCPUs (Intel Xeon), summing to 3.0 min.", "r²SCAN+U relaxation, 3 runs (10 atoms, spin-polarised): from 11 s (4×4×4 k-mesh, 4 steps) to 25 s (5×5×5 k-mesh, 8 steps) on 4 vCPUs (Intel Xeon), summing to 54 s.", "r²SCAN+U relaxation (10 atoms, 5×5×5 k-mesh, spin-polarised, 8 steps): 20 s on 16 vCPUs (Intel Xeon).", "r²SCAN+U single point with band energies, 2 runs (10 atoms, 8×8×8 k-mesh, spin-polarised): 9 s (bands at 23 k-points) and 15 s (bands at 59 k-points) on 16 vCPUs (Intel Xeon).", "r²SCAN+U single point with band energies (10 atoms, 8×8×8 k-mesh, bands at 10 k-points, spin-polarised): 28 s on 4 vCPUs (Intel Xeon).", "Together these used 1.9 vCPU-hours."]}}